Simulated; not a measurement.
{"title": "Selective deposition: binding and first reactions of Ru(chd)(CO)₃ [tricarbonyl(1,3-cyclohexadiene)ruthenium] on amorphous WO₃ with 4.1 OH per nm² (a model of tungsten's native oxide)", "notation": "A star marks what is bound to the surface. ·H marks a molecule or ligand that has taken up a hydrogen. chd is 1,3-cyclohexadiene and CO is carbonyl.", "series": [{"series": "Selective deposition: Ru(chd)(CO)₃ [tricarbonyl(1,3-cyclohexadiene)ruthenium] on each surface", "what_changes": "the surface"}, {"series": "Selective deposition: each precursor on amorphous WO₃ with 4.1 OH per nm² (a model of tungsten's native oxide)", "what_changes": "the precursor"}], "method": {"slab": "The slab is a free film of fixed area, which a learned potential quenched from the melt, gave three split water molecules on top, and annealed. r²SCAN+rVV10 then relaxed it, and found no lower form in three anneals of 2 ps from 700 K. Its lower part is held, and its back is bare. For this record DFT relaxed all but the 41 held atoms of the slab's 105 (W₂₄H₆O₇₅), in a periodic cell of 13.00 by 13.00 Å at 120° (1.46 nm²) that is 32.5 Å high.", "dft": "Plane-wave PAW DFT, with a cutoff of 540 eV (around which the plane waves fade out), the Γ point alone, Gaussian smearing of 0.01 eV and a dipole correction. Each gas is one molecule in a box, at the same cutoff. Structures were converged on r²SCAN+rVV10's own forces, to 0.03 eV/Å unless a doubt says otherwise, by our optimiser, in which a learned potential only chooses the next point. Each energy is then a single point with a search for lower electronic states, magnetic ones included. The values in HSE06-D3(BJ), optB88-vdW and rev-vdW-DF2 are such single points on r²SCAN+rVV10's structures, and not those methods' own minima or saddles. ωB97M-V was run only where r²SCAN+rVV10 gives the slab a gap of over 1.2 eV in all the states concerned.", "search_for_poses": "Poses of the whole molecule were proposed by the learned potential PET-MAD-S 1.6.0 and another learned potential, from 240 starts and by brief heating. DFT relaxed 7 of the lowest. The bound state is the lowest that stayed whole, of those and of the reactions' own starts, and a lower one may exist.", "search_for_reactions": "The sorts of reaction were chosen by rule, from the molecule's groups and the face's sites. Each was searched with the potential PET-MAD (PET-MAD-S 1.6, learned from r²SCAN without spin), with D3(BJ) added, from many docked starts at a few sites of each kind and from the lowest poses, by climbing from half-made bonds and by driving them. A second search with a learned potential proposed further paths. DFT followed the likeliest paths of the likeliest sorts, going by their tops and by how firmly their products are held. A product is its own path's, where one was joined, and a lower one may lie at another site. A saddle has a negative curvature in DFT, and was followed down on both sides unless its outcome says otherwise. No barrier was searched for between the gas, the bound state and a path's own start. A lower path, or another reaction altogether, may exist.", "warnings": "The optimiser's points go through the program's interface for dynamics, which can warn of a trajectory's energy whenever the search jumps to an unrelated structure. A real change of electronic state at a given structure shows against its single point, and is then listed as a doubt.", "states": "All of these are r²SCAN+rVV10's, unless a key names another method. An atom's number is its place in the cell, and a bonded neighbour is any atom within about 1.3 times the sum of the covalent radii, which at a saddle can be a mere contact. Energies count from the surface before the step, with any arriving gas far away. An imaginary wavenumber is from DFT's curvature along a direction that the optimiser's model gave, so its size is a lower limit. Atoms' moments are Hirshfeld's. A slab's gap and edges are those of the whole thin slab at its k-points, surface states and underside included, so they aren't the material's own. Where a molecule has no bound empty level, its LUMO is a state of its box. The dipole is the whole cell's, and is positive where its positive end is on top. Lists of vibrations hold the other atoms still, and so can give a smaller imaginary one. Positions are those of the molecule and the atoms that hold it, with the vacuum along +z."}, "known_errors": ["This method's transition states missed our check against measurements: r²SCAN+rVV10 put 18 of 19, mostly of small molecules on silicon and metals, lower against the gas than experiments do, and was off by 0.38 eV on average (76% of their mean size, or 3.7 decades in a rate at 250 °C), and rev-vdW-DF2 by 0.30 eV (59%). A second check judged r²SCAN+rVV10's mean errors by pass marks that we fixed beforehand. Its measurements are mostly of small molecules, and its desorptions mostly of weakly bound ones, near 200 K. The 55 free-energy barriers to desorption from metals were 22% off, mostly too high, which passes, but is no better than guessing one value for all (rev-vdW-DF2 was 30% off, mostly too low, and misses). Without Au and Ag r²SCAN+rVV10's error is 32%, which would miss. The 31 on bare oxides and graphite were 18% off, which passes (rev-vdW-DF2 was 29% off, and misses). The 20 prefactors of desorption were 1.5 decades off, mostly too high, which only just passes, but is no better than guessing one value for all. The 16 free-energy barriers to a first reaction on metals were 26% off, mostly too low, which misses (rev-vdW-DF2 was 26% off, mostly too low, and misses). The 14 free-energy barriers to a layer's decomposition on metals were 51% off, mostly too high, which misses, and is no better than guessing one value for all (rev-vdW-DF2 was 50% off, and misses). The worst was four times too high, in a perfect layer that left its fragments no free site, and 3 more layers gave no value. The 10 chances that a precursor reacts at a collision were 4.2 decades off, too high in 8, which misses, and is no better than guessing one value for all (rev-vdW-DF2 was 4.0 decades off, too high in 8, and misses). About half of those references are our estimates from the dose that saturates a face, whereas the calculation is for its best site. The 12 chances that H₂ or CH₄ reacts at a collision with a metal were 1.6 decades off, too high in 12, which passes (rev-vdW-DF2 was 1.0 decades off, too high in 10, and passes). The 43 full layers' densities were 27% off, which misses. On metals the outcome was right for 42 of 43 molecules that react on heating, and 18 of 27 that leave whole, which misses. Another 5 of its slowest cases hadn't ended. No rate was checked for a precursor of Mo, Ru or Hf, on a native oxide, or for any precursor on a layer.", "In r²SCAN+rVV10, 39 bound states moved by 0.02 eV on average (1% of the binding), and by 0.2 eV at most. The tops of 34 fastest reactions moved by 0.11 eV (11% of the barrier): four were lower by 0.1 to 0.5 eV, and three were higher, the worst by 0.8 and 1.2 eV. Once a slower reaction's top fell by 0.5 eV, which made it the fastest. Both searches share their potentials and their rules for sites, so they can miss the same path.", "Outside the rates, energies are electronic ones, extrapolated to no smearing, with no zero-point, thermal or entropy terms and no spin–orbit coupling. They hold for this slab and coverage, and the slab's size wasn't varied for this case.", "The face is one ideal slab, without steps, defects or impurities other than any that its description names, and it carries one such molecule in each cell.", "These are calculated steps on ideal slabs, and no forecast of whether or where a film grows, even where the methods agree. A rule that we built on such steps called 22 of 50 published cases of selective deposition rightly (44%), where always saying “no selectivity” gets 25."], "doubts": ["This is one patch of 1.5 nm² of one glass, whose sites differ from each other and from other patches'. All of its W is W(VI), where a real native oxide has lower oxides and the metal beneath it, which can take or give electrons.", "Some of these results are doubtful; see the notes after them."], "binding": {"value": {"quantity": "adsorption energy, which is negative where it binds. With its sign turned it's the barrier to desorption, if none lies in the way of adsorption", "eV": {"r²SCAN+rVV10": -0.8, "HSE06-D3(BJ)": -0.95, "optB88-vdW": -0.9, "rev-vdW-DF2": -0.64}, "agreement": "The slab's 4 methods with dispersion agree on the sign, and span 0.31 eV, or 39% of r²SCAN+rVV10's value."}, "relaxed_poses_above_the_lowest_in_r²SCAN+rVV10_eV": "0.00, 0.01, 0.05, 0.10, 0.11, 0.11, 1.17. These are the relaxations' own energies, before any search for a lower magnetic state.", "held_by": "1 hydrogen bond between its O and the face's H", "shortest_distances_Å": {"its O to the face's H": 1.93}, "states": {"the surface alone": {"bonded_neighbours_Å": {"O12": "W25 1.85, W45 1.97", "H102": "O56 0.98"}, "bader_charges_e": {"O12": -1.04, "H102": 0.65}, "gap_eV": {"r²SCAN+rVV10": 2.83, "HSE06-D3(BJ)": 3.83}, "band_edges_from_the_vacuum_eV": {"r²SCAN+rVV10": {"highest_filled": -8.19, "lowest_empty": -5.36}, "HSE06-D3(BJ)": {"highest_filled": -8.97, "lowest_empty": -5.14}}, "dipole_e_Å": 0.36}, "the free molecule": {"bonded_neighbours_Å": {"Ru106": "C121 1.91, C123 1.91, C125 1.91, C110 2.19, C111 2.19, C109 2.22, C112 2.22", "H119": "C111 1.08", "O124": "C123 1.15"}, "bader_charges_e": {"Ru106": 0.85, "H119": 0.05, "O124": -1.19}, "homo_lumo_gap_eV": {"r²SCAN+rVV10": 4.21, "HSE06-D3(BJ)": 5.0}}, "the bound molecule": {"bonded_neighbours_Å": {"O12": "W25 1.85, W45 1.97", "H102": "O56 0.97", "Ru106": "C123 1.89, C121 1.91, C125 1.93, C110 2.20, C111 2.21, C109 2.22, C112 2.24", "H119": "C111 1.08", "O124": "C123 1.16"}, "bader_charges_e": {"O12": -1.06, "H102": 0.66, "Ru106": 0.84, "H119": 0.08, "O124": -1.23, "sum over the atoms from the gas": 0.03}, "gap_eV": {"r²SCAN+rVV10": 0.63, "HSE06-D3(BJ)": 1.22}, "dipole_e_Å": 0.41}}, "vibrations": {"method": "r²SCAN+rVV10, harmonic, with imaginary wavenumbers written as negative", "moving_atoms": "C9H9O3Ru", "zero_point_energy_less_the_reactants_eV": 0.02, "wavenumbers_per_cm": [3568, 3190, 3178, 3133, 3132, 3072, 3054, 3020, 2996, 2095, 2046, 1971, 1500, 1484, 1459, 1446, 1421, 1355, 1337, 1273, 1266, 1207, 1157, 1126, 1091, 1044, 1021, 1017, 958, 942, 886, 864, 853, 852, 818, 696, 642, 602, 582, 555, 548, 522, 490, 474, 470, 459, 446, 443, 417, 403, 377, 332, 255, 165, 110, 102, 97, 89, 82, 67, 55, 44, 40, 31, 28, 23]}, "positions_Å": "O12 4.46 4.68 16.19; W25 3.10 5.31 15.11; W45 6.11 5.48 15.47; O56 -2.87 3.60 16.56; H102 -2.12 3.64 17.18; Ru106 2.33 3.08 19.09; C107 3.97 0.74 20.29; C108 2.68 0.09 19.79; C109 2.05 0.92 18.69; C110 2.88 1.49 17.67; C111 4.07 2.10 18.15; C112 4.26 2.04 19.56; H113 4.82 0.07 20.15; H114 3.92 0.94 21.37; H115 2.88 -0.91 19.40; H116 1.96 -0.03 20.60; H117 1.05 0.60 18.38; H118 2.60 1.58 16.63; H119 4.70 2.68 17.49; H120 5.07 2.64 19.97; C121 1.77 3.00 20.91; O122 1.46 2.87 22.01; C123 0.67 3.61 18.35; O124 -0.37 3.90 17.96; C125 3.10 4.85 19.10; O126 3.58 5.88 19.14"}, "notes_on_the_binding": ["HSE06-D3(BJ)'s values are less sure, since the program warned of the surface alone and the bound molecule (dispersion reference change)."], "reactions": [{"sort": "addition of the face's O–H to its chd ligand and its Ru", "equation": "O–H* + Ru(chd)(CO)₃ → O–Ru(CO)₃(chd·H)*", "reacting_bonds": {"where_the_path's_search_began": "at an O atom bonded to one W, with the proton of a neighbour, an OH bonded to one W", "bonds_to_form": ["H102–C109", "Ru106–O55"], "bonds_to_break": ["O56–H102"], "bonds_free_to_break_or_stay": ["Ru106–C109"]}, "outcome": "Two saddles were found on the path.", "doubts": ["Some of these results are doubtful; see the notes after them."], "values": [{"quantity": "barrier, from the bound molecule to the highest saddle", "eV": {"r²SCAN+rVV10": 0.71, "HSE06-D3(BJ)": 0.74, "optB88-vdW": 0.72, "rev-vdW-DF2": 0.72}, "agreement": "The slab's 4 methods with dispersion span 0.03 eV, or 4% of r²SCAN+rVV10's value."}, {"quantity": "energy of the highest saddle, from the reactants apart", "eV": {"r²SCAN+rVV10": -0.09, "HSE06-D3(BJ)": -0.21, "optB88-vdW": -0.18, "rev-vdW-DF2": 0.08}, "agreement": "The slab's 4 methods with dispersion disagree on the sign, and span 0.29 eV, about a value near zero."}, {"quantity": "reaction energy with all the products on the surface, from the reactants apart", "eV": {"r²SCAN+rVV10": -0.87, "HSE06-D3(BJ)": -0.98, "optB88-vdW": -1.0, "rev-vdW-DF2": -0.68}, "agreement": "The slab's 4 methods with dispersion agree on the sign, and span 0.32 eV, or 37% of r²SCAN+rVV10's value."}], "notes": ["Where two minima follow each other on the path, the saddle between them wasn't located. They can differ in conformation or in bonding.", "HSE06-D3(BJ)'s values are less sure, since the program warned of the surface before the step, the path's start, saddle 1, saddle 2 and the path's end (dispersion reference change)."], "states": [{"state": "the path's start", "is": "a minimum", "energy_eV": -0.72, "lengths_Å": {"H102–C109": 2.33, "Ru106–O55": 4.29, "O56–H102": 0.98, "Ru106–C109": 2.24}, "bonded_neighbours_Å": {"O55": "W17 1.70", "O56": "H102 0.98, W73 1.85", "H102": "O56 0.98", "Ru106": "C121 1.90, C125 1.92, C123 1.92, C111 2.20, C110 2.21, C112 2.24, C109 2.24", "C109": "H117 1.09, C110 1.43, C108 1.51, Ru106 2.24"}, "bader_charges_e": {"O55": -0.83, "O56": -1.13, "H102": 0.62, "Ru106": 0.82, "C109": -0.16, "sum over the atoms from the gas": 0.07}, "gap_eV": {"r²SCAN+rVV10": 1.09, "HSE06-D3(BJ)": 1.7}, "dipole_e_Å": 0.75}, {"state": "saddle 1", "is": "a saddle", "energy_eV": -0.25, "lengths_Å": {"H102–C109": 1.43, "Ru106–O55": 3.95, "O56–H102": 1.31, "Ru106–C109": 2.31}, "angles_deg": {"O56–H102–C109": 147, "Ru106–C109–H102": 64, "C109–Ru106–O55": 107}, "imaginary_wavenumber_per_cm": 1220, "bonded_neighbours_Å": {"O55": "W17 1.70", "O56": "W73 1.77", "H102": "none", "Ru106": "C125 1.89, C121 1.93, C123 1.93, C110 2.15, C111 2.20, C112 2.25, C109 2.31", "C109": "H117 1.09, C110 1.47, C108 1.52, Ru106 2.31"}, "bader_charges_e": {"O55": -0.87, "O56": -1.01, "H102": 0.38, "Ru106": 0.9, "C109": -0.25, "sum over the atoms from the gas": 0.43}, "gap_eV": {"r²SCAN+rVV10": 2.42, "HSE06-D3(BJ)": 3.11}, "dipole_e_Å": 1.49}, {"state": "intermediate 1", "is": "a minimum", "energy_eV": -0.55, "lengths_Å": {"H102–C109": 1.16, "Ru106–O55": 4.09, "O56–H102": 2.05, "Ru106–C109": 2.45}, "other_bonds_since_the_reactants": "H102–Ru106 formed"}, {"state": "intermediate 2", "is": "a minimum", "energy_eV": -0.12, "lengths_Å": {"H102–C109": 1.17, "Ru106–O55": 3.22, "O56–H102": 2.97, "Ru106–C109": 2.43}, "other_bonds_since_the_reactants": "H102–Ru106 formed"}, {"state": "saddle 2", "is": "a saddle", "energy_eV": -0.09, "lengths_Å": {"H102–C109": 1.13, "Ru106–O55": 2.89, "O56–H102": 2.66, "Ru106–C109": 2.59}, "angles_deg": {"O56–H102–C109": 95, "Ru106–C109–H102": 58, "C109–Ru106–O55": 70}, "imaginary_wavenumber_per_cm": 51, "bonded_neighbours_Å": {"O55": "W17 1.74", "O56": "W73 1.72", "H102": "C109 1.13", "Ru106": "C125 1.82, C123 1.94, C121 1.98, C110 2.18, C111 2.21, C112 2.27", "C109": "H117 1.09, H102 1.13, C110 1.50, C108 1.53"}, "bader_charges_e": {"O55": -0.97, "O56": -0.91, "H102": 0.03, "Ru106": 0.97, "C109": -0.01, "sum over the atoms from the gas": 0.87}, "gap_eV": {"r²SCAN+rVV10": 2.64, "HSE06-D3(BJ)": 3.82}, "dipole_e_Å": 2.26}, {"state": "the path's end", "is": "a minimum", "energy_eV": -0.87, "lengths_Å": {"H102–C109": 1.09, "Ru106–O55": 2.1, "O56–H102": 2.37, "Ru106–C109": 3.19}, "bonded_neighbours_Å": {"O55": "W17 1.76, Ru106 2.10", "O56": "W73 1.71", "H102": "C109 1.09", "Ru106": "C125 1.85, C123 1.93, C121 1.95, C111 2.22, C112 2.30, C110 2.33, O55 2.10", "C109": "H102 1.09, H117 1.09, C110 1.51, C108 1.53"}, "bader_charges_e": {"O55": -1.01, "O56": -0.89, "H102": 0.07, "Ru106": 1.04, "C109": 0.06, "sum over the atoms from the gas": 0.76}, "gap_eV": {"r²SCAN+rVV10": 2.83, "HSE06-D3(BJ)": 3.48}, "dipole_e_Å": 1.7}], "vibrations_at_its_top": {"method": "r²SCAN+rVV10, harmonic, with imaginary wavenumbers written as negative", "moving_atoms": "C9H9O4Ru", "zero_point_energy_less_the_reactants_eV": 0.05, "wavenumbers_per_cm": [3187, 3160, 3145, 3119, 3104, 3070, 3037, 3015, 2673, 2167, 2117, 2065, 1491, 1483, 1463, 1438, 1434, 1374, 1346, 1326, 1307, 1271, 1213, 1180, 1141, 1117, 1060, 1046, 1030, 996, 968, 930, 928, 880, 860, 846, 817, 723, 622, 617, 586, 565, 529, 494, 481, 464, 441, 421, 414, 406, 392, 331, 276, 263, 250, 212, 162, 120, 113, 95, 88, 84, 75, 61, 38, 28, 21, 16, -57]}, "positions_Å": {"saddle 2": "W17 11.73 0.44 15.66; O55 11.44 0.79 17.34; O56 9.97 3.66 16.60; W73 10.09 3.72 14.89; H102 11.21 2.43 18.61; Ru106 11.87 1.04 20.19; C107 13.86 2.80 18.64; C108 12.77 3.85 18.45; C109 11.49 3.38 19.14; C110 11.69 3.17 20.62; C111 12.98 2.75 21.02; C112 13.82 2.19 20.03; H113 14.85 3.24 18.50; H114 13.77 2.02 17.87; H115 13.08 4.80 18.88; H116 12.56 4.01 17.39; H117 10.62 4.00 18.93; H118 10.99 3.58 21.33; H119 13.23 2.68 22.08; H120 14.71 1.68 20.36; C121 12.52 -0.58 19.26; O122 12.93 -1.54 18.83; C123 9.99 0.56 20.17; O124 8.89 0.29 20.15; C125 12.11 0.21 21.79; O126 12.27 -0.29 22.81", "the path's end": "W17 11.75 0.43 15.63; O55 11.55 0.72 17.36; O56 9.92 3.67 16.62; W73 10.08 3.73 14.92; H102 11.83 2.93 17.82; Ru106 11.21 0.21 19.37; C107 14.13 1.24 18.71; C108 13.86 2.75 18.62; C109 12.38 3.11 18.75; C110 11.76 2.41 19.93; C111 12.54 1.47 20.64; C112 13.41 0.64 19.89; H113 15.20 1.07 18.85; H114 13.88 0.74 17.78; H115 14.40 3.23 19.44; H116 14.28 3.15 17.69; H117 12.28 4.19 18.92; H118 10.98 2.93 20.47; H119 12.34 1.27 21.69; H120 13.91 -0.17 20.42; C121 11.45 -1.64 18.82; O122 11.59 -2.74 18.57; C123 9.36 0.46 18.88; O124 8.26 0.58 18.58; C125 10.70 -0.38 21.05; O126 10.37 -0.76 22.08"}, "notes_on_the_results": {"doubts": ["Intermediate 2 lies 0.43 eV above intermediate 1. No path up to it was converged, so a higher saddle may lie there."]}}, {"sort": "loss of its CO to the gas", "equation": "Ru(chd)(CO)₃ → Ru(chd)(CO)₂* + CO", "reacting_bonds": {"where_the_path's_search_began": "at an O atom bonded to one W", "bonds_to_form": ["Ru106–O74"], "bonds_to_break": ["Ru106–C123"]}, "outcome": "One saddle was found on the path.", "doubts": ["Some of these results are doubtful; see the notes after them."], "values": [{"quantity": "barrier, from the bound molecule to the highest saddle", "eV": {"r²SCAN+rVV10": 1.76, "HSE06-D3(BJ)": 1.87, "optB88-vdW": 1.61, "rev-vdW-DF2": 1.69}, "agreement": "The slab's 4 methods with dispersion span 0.26 eV, or 15% of r²SCAN+rVV10's value."}, {"quantity": "energy of the highest saddle, from the reactants apart", "eV": {"r²SCAN+rVV10": 0.96, "HSE06-D3(BJ)": 0.92, "optB88-vdW": 0.71, "rev-vdW-DF2": 1.05}, "agreement": "The slab's 4 methods with dispersion agree on the sign, and span 0.34 eV, or 35% of r²SCAN+rVV10's value."}, {"quantity": "reaction energy with all the products on the surface, from the reactants apart", "eV": {"r²SCAN+rVV10": 0.49, "HSE06-D3(BJ)": 0.35, "optB88-vdW": 0.23, "rev-vdW-DF2": 0.58}, "agreement": "The slab's 4 methods with dispersion agree on the sign, and span 0.35 eV, or 71% of r²SCAN+rVV10's value."}, {"quantity": "reaction energy with the by-product in the gas, from the reactants apart", "eV": {"r²SCAN+rVV10": 0.75, "HSE06-D3(BJ)": 0.63, "optB88-vdW": 0.54, "rev-vdW-DF2": 0.79}, "agreement": "The slab's 4 methods with dispersion agree on the sign, and span 0.25 eV, or 33% of r²SCAN+rVV10's value."}, {"quantity": "desorption energy of the by-product, which includes the surface's relaxation afterwards, with no barrier searched for", "eV": {"r²SCAN+rVV10": 0.26, "HSE06-D3(BJ)": 0.28, "optB88-vdW": 0.31, "rev-vdW-DF2": 0.21}, "agreement": "The slab's 4 methods with dispersion agree on the sign, and span 0.10 eV, or 38% of r²SCAN+rVV10's value."}], "notes": ["Where two minima follow each other on the path, the saddle between them wasn't located. They can differ in conformation or in bonding.", "HSE06-D3(BJ)'s values are less sure, since the program warned of the surface before the step, the path's start, the saddle, the path's end and the surface after the step (dispersion reference change)."], "states": [{"state": "the saddle", "is": "a saddle", "energy_eV": 0.96, "lengths_Å": {"Ru106–O74": 2.45, "Ru106–C123": 2.93}, "angles_deg": {"C123–Ru106–O74": 62}, "imaginary_wavenumber_per_cm": 69, "bonded_neighbours_Å": {"O74": "W29 1.72", "Ru106": "C125 1.85, C121 1.87, C112 2.14, C111 2.18, C110 2.24, C109 2.34", "C123": "O124 1.13"}, "bader_charges_e": {"O74": -0.93, "Ru106": 0.85, "C123": 1.17}, "gap_eV": {"r²SCAN+rVV10": 0.03, "HSE06-D3(BJ)": 0.21}, "dipole_e_Å": 0.5}, {"state": "the path's end", "is": "a minimum", "energy_eV": 0.49, "lengths_Å": {"Ru106–O74": 2.17, "Ru106–C123": 4.04}, "bonded_neighbours_Å": {"O74": "W29 1.72, Ru106 2.17", "Ru106": "C125 1.87, C121 1.89, C112 2.13, C111 2.17, C110 2.21, C109 2.24, O74 2.17", "C123": "O124 1.13"}, "bader_charges_e": {"O74": -0.95, "Ru106": 0.9, "C123": 1.22}, "gap_eV": {"r²SCAN+rVV10": 0.19, "HSE06-D3(BJ)": 0.71}, "dipole_e_Å": 0.32}, {"state": "the surface after the step", "is": "a minimum", "lengths_Å": {"Ru106–O74": 2.17}, "bonded_neighbours_Å": {"O74": "W29 1.72, Ru106 2.17", "Ru106": "C125 1.87, C121 1.89, C112 2.13, C111 2.17, C110 2.21, C109 2.25, O74 2.17"}, "bader_charges_e": {"O74": -0.94, "Ru106": 0.9}, "gap_eV": {"r²SCAN+rVV10": 0.15, "HSE06-D3(BJ)": 0.66}, "band_edges_from_the_vacuum_eV": {"r²SCAN+rVV10": {"highest_filled": -5.57, "lowest_empty": -5.42}, "HSE06-D3(BJ)": {"highest_filled": -5.99, "lowest_empty": -5.33}}, "dipole_e_Å": 0.3}], "notes_on_the_results": {"doubts": ["Another proposed path, which might be lower, came to nothing in DFT. The path has a hump, at which no saddle was found."]}}, {"sort": "scission of one of its C–H bonds", "equation": "Ru(chd)(CO)₃ → C₉H₇O₃Ru* + H*, by C–H scission", "outcome": "DFT joined no sound path from the reactants to the product. A proposed top converged to a saddle, which wasn't followed down. The path gave no sound product, so that was searched for apart, with the potential, and relaxed by DFT.", "doubts": ["Some of these results are doubtful; see the notes after them."], "values": [{"quantity": "barrier, from the bound molecule to the highest saddle", "eV": {"r²SCAN+rVV10": 2.07, "HSE06-D3(BJ)": 2.29, "optB88-vdW": 2.12, "rev-vdW-DF2": 2.03}, "agreement": "The slab's 4 methods with dispersion span 0.26 eV, or 13% of r²SCAN+rVV10's value."}, {"quantity": "energy of the highest saddle, from the reactants apart", "eV": {"r²SCAN+rVV10": 1.27, "HSE06-D3(BJ)": 1.34, "optB88-vdW": 1.22, "rev-vdW-DF2": 1.39}, "agreement": "The slab's 4 methods with dispersion agree on the sign, and span 0.17 eV, or 13% of r²SCAN+rVV10's value."}, {"quantity": "reaction energy with all the products on the surface, from the reactants apart", "eV": {"r²SCAN+rVV10": 0.44, "HSE06-D3(BJ)": 0.47, "optB88-vdW": 0.34, "rev-vdW-DF2": 0.48}, "agreement": "The slab's 4 methods with dispersion agree on the sign, and span 0.14 eV, or 32% of r²SCAN+rVV10's value."}], "notes": ["HSE06-D3(BJ)'s values are less sure, since the program warned of the surface before the step, the surface after the step, the saddle and the settled product (dispersion reference change)."], "states": [{"state": "the saddle", "lengths_Å": {"H117–O18": 1.29, "C109–W29": 2.22, "C109–H117": 1.38, "O18–W29": 2.17}, "imaginary_wavenumber_per_cm": 1242, "bonded_neighbours_Å": {"O18": "W17 1.94, W29 2.17", "W29": "O74 1.71, O63 1.79, O26 1.84, O18 2.17, C109 2.22", "C109": "H117 1.38, C110 1.46, C108 1.54, W29 2.22, Ru106 2.30", "H117": "C109 1.38"}, "bader_charges_e": {"O18": -1.17, "W29": 2.84, "C109": -0.59, "H117": 0.42}, "gap_eV": {"r²SCAN+rVV10": 2.28, "HSE06-D3(BJ)": 2.96}, "dipole_e_Å": 1.41}, {"state": "the settled product", "bonded_neighbours_Å": {"O52": "C110 1.33, W45 1.92", "O54": "H118 0.99, H105 1.03, W25 2.04", "C108": "H116 1.09, H115 1.09, C109 1.52, C107 1.54", "H116": "C108 1.09"}, "bader_charges_e": {"O52": -1.19, "O54": -1.24, "C108": 0.07, "H116": -0.01}, "moments_muB": {"cell": 0.0, "W41": -0.35, "W25": 0.29, "W49": 0.18, "W37": -0.14}, "gap_eV": {"r²SCAN+rVV10": 0.23, "HSE06-D3(BJ)": 0.54}, "dipole_e_Å": 0.81}], "notes_on_the_results": {"doubts": ["Its saddle is DFT's version of a proposed path's top, and wasn't joined to the reactants and the product, so a higher one may lie on the way.", "By the surface after the step, O52–H116 formed, and O100–H101 parted too. The energies include that.", "The surface after the step isn't the equation's product, since H116–O54 parted again as it relaxed."]}}], "rates": {"about": "Rates are by transition-state theory, from each named method's energies on r²SCAN+rVV10's structures, with a value for each temperature. The spread is the range of the methods' logarithms. rev-vdW-DF2 and optB88-vdW are close kin, so their agreement shows little. Gases are ideal, with their translation, rigid rotation, symmetry number and spin. Calculated vibrations are r²SCAN+rVV10's harmonic ones, of the whole molecule and of the surface's light atoms that it engages. A small imaginary one counts as real, and any under 50 cm⁻¹ is raised to that. Estimated vibrations come from a rule of ours, which turns a gas's rigid motions into soft vibrations and is fitted to calculated ones, so their prefactors are only typical ones. On 919 calculated states, most of them outside that fit, it misses the free energy's thermal part by 12% on average (about 13-fold in a rate at 280 °C), and by far more with bulky ligands, so it's shifted to match a like calculated state where there is one. Every site is taken to cover 0.2 nm², to match the calculated one, to ignore its neighbours and to trap each molecule that strikes it while it's empty. Desorption follows from that by detailed balance. “At once” marks a constant over kT/h, about 10¹³ s⁻¹, where this theory fails and no spread is given. A reaction's rate is how fast an unreacted site is converted for good, if that were its only reaction. A product can fall back until its by-product leaves, or until a further step uses it up, which is assumed to take a second. Only the time that a site spends unreacted is counted, so a rate can exceed that step's. The rate includes the wait for a molecule, so it can't exceed the collisions, and methods that all reach that limit may still differ on the barrier. Tunnelling, other conformers and a weakly bound molecule's free gliding are left out, so the spread isn't the whole error. These are single steps on an ideal face, and not rates of growth.", "celsius": [150, 250, 350, 450], "gas_pressure_Pa": 10, "log10_collisions_with_a_site_per_second": [4.2, 4.2, 4.1, 4.1], "the_whole_molecule": {"vibrations": "calculated", "entropy_of_adsorption_J_per_mol_K_at_250_C_and_1_bar": -189, "desorption": {"log10_prefactor_per_second_at_250_C": 17.8, "arrhenius_activation_energy_eV_at_250_C": {"r²SCAN+rVV10": 0.68, "rev-vdW-DF2": 0.51, "optB88-vdW": 0.78, "HSE06-D3(BJ)": 0.83}, "log10_rate_constant_per_second": {"r²SCAN+rVV10": [9.7, 11.3, 12.3, 13.0], "rev-vdW-DF2": [11.7, 12.9, "at once", "at once"], "optB88-vdW": [8.5, 10.3, 11.5, 12.3], "HSE06-D3(BJ)": [7.9, 9.8, 11.1, 12.0], "spread": [3.8, 3.1, null, null]}}, "log10_share_of_sites_taken_if_it_did_not_react": {"r²SCAN+rVV10": [-5.5, -7.1, -8.2, -8.9], "rev-vdW-DF2": [-7.5, -8.7, -9.5, -10.1], "optB88-vdW": [-4.3, -6.2, -7.4, -8.3], "HSE06-D3(BJ)": [-3.7, -5.7, -7.0, -7.9], "spread": [3.8, 3.0, 2.5, 2.2]}}, "reactions": [{"equation": "O–H* + Ru(chd)(CO)₃ → O–Ru(CO)₃(chd·H)*", "note": "By r²SCAN+rVV10 at 150 °C its product mostly falls back, so its rate rests on the assumed further step, and would be higher if that is quicker.", "vibrations": "calculated", "over_its_transition_state_from_the_bound_molecule": {"log10_prefactor_per_second_at_250_C": 11.8, "arrhenius_activation_energy_eV_at_250_C": {"r²SCAN+rVV10": 0.72, "rev-vdW-DF2": 0.73, "optB88-vdW": 0.73, "HSE06-D3(BJ)": 0.75}, "log10_rate_constant_per_second": {"r²SCAN+rVV10": [3.2, 4.9, 6.0, 6.8], "rev-vdW-DF2": [3.2, 4.8, 5.9, 6.8], "optB88-vdW": [3.1, 4.8, 5.9, 6.7], "HSE06-D3(BJ)": [2.9, 4.7, 5.8, 6.6], "spread": [0.3, 0.2, 0.2, 0.2]}}, "log10_reverse_rate_constant_per_second": {"r²SCAN+rVV10": [3.9, 5.6, 6.8, 7.6], "rev-vdW-DF2": [4.1, 5.8, 6.9, 7.7], "optB88-vdW": [3.4, 5.2, 6.4, 7.3], "HSE06-D3(BJ)": [4.0, 5.7, 6.8, 7.7], "spread": [0.7, 0.6, 0.5, 0.4]}, "log10_rate_of_first_reaching_its_product_per_site_per_second": {"r²SCAN+rVV10": [-2.3, -2.2, -2.2, -2.1], "rev-vdW-DF2": [-4.3, -3.9, -3.6, -3.3], "optB88-vdW": [-1.2, -1.4, -1.5, -1.5], "HSE06-D3(BJ)": [-0.8, -1.0, -1.2, -1.3], "spread": [3.5, 2.9, 2.4, 2.0]}, "log10_rate_per_site_per_second_if_it_were_the_only_reaction": {"r²SCAN+rVV10": [-6.2, -7.8, -9.0, -9.8], "rev-vdW-DF2": [-8.4, -9.7, -10.5, -11.1], "optB88-vdW": [-4.6, -6.6, -7.9, -8.9], "HSE06-D3(BJ)": [-4.7, -6.7, -8.0, -8.9], "spread": [3.8, 3.1, 2.6, 2.2]}}, {"equation": "Ru(chd)(CO)₃ → Ru(chd)(CO)₂* + CO", "vibrations": "calculated", "over_its_transition_state_from_the_bound_molecule": {"log10_prefactor_per_second_at_250_C": 14.2, "arrhenius_activation_energy_eV_at_250_C": {"r²SCAN+rVV10": 1.73, "rev-vdW-DF2": 1.66, "optB88-vdW": 1.58, "HSE06-D3(BJ)": 1.84}, "log10_rate_constant_per_second": {"r²SCAN+rVV10": [-6.5, -2.5, 0.2, 2.1], "rev-vdW-DF2": [-5.6, -1.8, 0.8, 2.6], "optB88-vdW": [-4.7, -1.1, 1.4, 3.2], "HSE06-D3(BJ)": [-7.8, -3.6, -0.7, 1.3], "spread": [3.1, 2.5, 2.1, 1.9]}}, "log10_reverse_rate_constant_per_second": {"r²SCAN+rVV10": [6.5, 7.6, 8.3, 8.8], "rev-vdW-DF2": [6.5, 7.6, 8.3, 8.8], "optB88-vdW": [6.4, 7.5, 8.2, 8.8], "HSE06-D3(BJ)": [5.3, 6.6, 7.5, 8.1], "spread": [1.2, 1.0, 0.8, 0.7]}, "desorption_of_its_by_product": {"log10_prefactor_per_second_at_250_C": 13.8, "arrhenius_activation_energy_eV_at_250_C": {"r²SCAN+rVV10": 0.17, "rev-vdW-DF2": 0.12, "optB88-vdW": 0.22, "HSE06-D3(BJ)": 0.19}, "log10_rate_constant_per_second": {"r²SCAN+rVV10": [11.7, 12.1, 12.4, 12.5], "rev-vdW-DF2": [12.3, 12.6, 12.8, 12.9], "optB88-vdW": [11.2, 11.7, 12.0, 12.2], "HSE06-D3(BJ)": [11.5, 11.9, 12.2, 12.4], "spread": [1.1, 0.9, 0.8, 0.7]}}, "log10_chance_that_a_colliding_molecule_reacts_before_it_leaves": {"r²SCAN+rVV10": [-16.1, -13.8, -12.1, -10.9], "rev-vdW-DF2": [-17.2, -14.7, -12.9, -11.6], "optB88-vdW": [-13.2, -11.4, -10.1, -9.2], "HSE06-D3(BJ)": [-15.7, -13.4, -11.8, -10.7], "spread": [4.0, 3.3, 2.8, 2.4]}, "log10_rate_per_site_per_second_if_it_were_the_only_reaction": {"r²SCAN+rVV10": [-11.9, -9.6, -8.0, -6.8], "rev-vdW-DF2": [-13.0, -10.5, -8.8, -7.5], "optB88-vdW": [-9.0, -7.2, -6.0, -5.1], "HSE06-D3(BJ)": [-11.5, -9.3, -7.7, -6.6], "spread": [4.0, 3.3, 2.8, 2.4]}}, {"equation": "Ru(chd)(CO)₃ → C₉H₇O₃Ru* + H*, by C–H scission", "note": "By r²SCAN+rVV10 at 150 °C its product mostly falls back, so its rate rests on the assumed further step, and would be higher if that is quicker.", "vibrations": "calculated and estimated", "over_its_transition_state_from_the_bound_molecule": {"log10_prefactor_per_second_at_250_C": 11.8, "log10_rate_constant_per_second": {"r²SCAN+rVV10": [-12.3, -7.7, -4.6, -2.3], "rev-vdW-DF2": [-11.8, -7.2, -4.2, -2.0], "optB88-vdW": [-12.9, -8.1, -4.9, -2.6], "HSE06-D3(BJ)": [-14.9, -9.8, -6.3, -3.8], "spread": [3.1, 2.6, 2.1, 1.8]}}, "log10_rate_per_site_per_second_if_it_were_the_only_reaction": {"rev-vdW-DF2": [-22.2, -20.8, -19.8, -19.1], "optB88-vdW": [-20.5, -19.4, -18.7, -18.2], "HSE06-D3(BJ)": [-22.0, -20.7, -19.7, -19.1]}}]}, "notes_on_the_results": {"doubts": ["D3's coefficients for W switch near these structures, by a step of about 0.13 eV for each such atom, so HSE06-D3(BJ)'s values are less sure."]}, "run_times": ["placing of the adsorbate's starts, by geometry alone: 5 s on 4 vCPUs (Intel Xeon).", "relaxations with a learned potential, and not DFT, 2 runs (126 atoms): 1 to 40 s each on one shared H100.", "anneals by molecular dynamics, and relaxations with a learned potential, and not DFT, 4 runs (124 to 126 atoms): 19 to 63 s each on one shared H100.", "search for poses with the learned potential PET-MAD-S 1.6.0 and D3 (126 atoms): 1,361 s on 16 vCPUs (Intel Xeon).", "r²SCAN+rVV10 relaxation, with the learned potential PET-MAD choosing the steps, 20 runs (105 to 126 atoms): 43 to 2,417 s each on 16 vCPUs (AMD EPYC, Intel Xeon).", "r²SCAN+rVV10 single point, with a search for lower electronic states, 37 runs (105 to 126 atoms): 87 to 1,299 s each on 16 vCPUs (AMD EPYC, Intel Xeon).", "r²SCAN+rVV10 relaxation of a molecule in the DFT code, with the learned potential PET-MAD choosing the steps, 3 runs (2 to 21 atoms): 14 to 50 s each on 8 vCPUs (AMD EPYC, Intel Xeon).", "r²SCAN+rVV10 single point of a molecule in the DFT code, with a search for lower electronic states, 3 runs (2 to 21 atoms): 16 to 101 s each on 8 vCPUs (AMD EPYC, Intel Xeon).", "search for the step's paths with the learned potential PET-MAD and D3(BJ), 3 runs (126 atoms): 3,016 to 6,172 s each on 32 vCPUs (Intel Xeon).", "first guesses at the step's saddles with the learned potential PET-MAD and D3(BJ), 3 runs (126 atoms): 334 to 434 s each on 16 vCPUs (AMD EPYC, Intel Xeon).", "searches for saddles and their ends with a learned potential, and not DFT, 9 runs (126 atoms): 18 to 456 s each on one shared H100.", "turning groups about their bonds, with no energies, 3 runs: 2 to 3 s each on 4 vCPUs (AMD EPYC).", "checks of the proposed structures with the learned potential PET-MAD and D3(BJ), 3 runs (126 atoms): 360 to 478 s each on 8 vCPUs (AMD EPYC).", "r²SCAN+rVV10 search for saddles and their ends in the DFT code, with the learned potential PET-MAD choosing the steps, 4 runs (126 atoms): 2,775 to 38,457 s each on 32 vCPUs (AMD EPYC, Intel Xeon).", "r²SCAN+rVV10 search for saddles and their ends in the DFT code, with the learned potential PET-MAD choosing the steps, 6 runs (126 atoms): 1,325 to 48,700 s each on 16 vCPUs (AMD EPYC, Intel Xeon).", "rev-vdW-DF2 single point of a molecule in the DFT code, with a search for lower electronic states, 3 runs (2 to 21 atoms): 12 to 38 s each on 8 vCPUs (AMD EPYC, Intel Xeon).", "optB88-vdW single point of a molecule in the DFT code, with a search for lower electronic states, 3 runs (2 to 21 atoms): 12 to 38 s each on 8 vCPUs (AMD EPYC, Intel Xeon).", "HSE06-D3(BJ) single point of a molecule in the DFT code, with a search for lower electronic states (21 atoms): 9 s on one H200.", "HSE06-D3(BJ) single point of a molecule in the DFT code, with a search for lower electronic states, 2 runs (2 atoms): 11 to 12 s each on 8 vCPUs (AMD EPYC, Intel Xeon).", "rev-vdW-DF2 single point, with a search for lower electronic states, 5 runs (105 to 126 atoms): 56 to 328 s each on 16 vCPUs (AMD EPYC, Intel Xeon).", "optB88-vdW single point, with a search for lower electronic states, 5 runs (105 to 126 atoms): 55 to 314 s each on 16 vCPUs (AMD EPYC, Intel Xeon).", "HSE06-D3(BJ) single point, with a search for lower electronic states (105 atoms): 19 s on one H200.", "rev-vdW-DF2 single points on 4 structures in the DFT code, with a search for lower electronic states, 3 runs (126 atoms): 217 to 1,391 s each on 16 vCPUs (AMD EPYC, Intel Xeon).", "optB88-vdW single points on 4 structures in the DFT code, with a search for lower electronic states, 3 runs (126 atoms): 321 to 1,028 s each on 16 vCPUs (AMD EPYC, Intel Xeon).", "HSE06-D3(BJ) single points on 4 structures in the DFT code, with a search for lower electronic states, 3 runs (126 atoms): 2,580 to 3,421 s each on 16 vCPUs (AMD EPYC, Intel Xeon).", "search for the lowest product with the learned potential PET-MAD and D3(BJ) (126 atoms): 648 s on 16 vCPUs (Intel Xeon).", "r²SCAN+rVV10 search near a path's top in the DFT code, with the learned potential PET-MAD choosing the steps, 2 runs (126 atoms): 504 to 655 s each on 16 vCPUs (AMD EPYC, Intel Xeon).", "HSE06-D3(BJ) single point, with a search for lower electronic states, 4 runs (126 atoms): 472 to 1,096 s each on 16 vCPUs (AMD EPYC, Intel Xeon).", "ωB97M-V single point, with a search for lower electronic states (126 atoms): 2,037 s on 16 vCPUs (AMD EPYC).", "r²SCAN+rVV10 force constants by finite differences in the DFT code, 24 runs (105 to 126 atoms): 81 to 1,761 s each on 16 vCPUs (AMD EPYC, Intel Xeon).", "r²SCAN+rVV10 force constants by finite differences in the DFT code, 2 runs (2 to 21 atoms): 50 to 882 s each on 8 vCPUs (AMD EPYC, Intel Xeon)."]}